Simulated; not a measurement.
{"formula": "Sc2Co3Rh", "space_group": "P6_3/mmc", "property": "relaxed structure and formation energy", "method": {"name": "r²SCAN", "program": "dft", "known_error": "On magnetic metals in our tests, it missed measured formation enthalpies by 0.08 eV per atom and volumes by 2% on average. Its competing phases and elements may have used any of our builds. Put on one zero, their energies agreed within 0.13 meV per atom in nine of ten, but about one magnetic run in fifty ended in another state."}, "notes": ["A learned potential took the relaxation's first steps, and DFT finished it. No distortion of lower symmetry was looked for, except any that an order of spins or orbitals brings, so the crystal may be unstable against one.", "The hull is built from a list of measured and predicted phases of these elements, in the same method. Most of those were relaxed by a learned potential and then loosely by DFT, which in a few left the potential's cell as it was.", "In our tests the cohesive energies of 22 transition metals missed by 0.4 eV per atom on average, and a compound carries its elements' errors in proportion.", "The states at the Fermi level are averaged over about 0.1 eV.", "The formation energy is relative to hcp Sc (ferromagnetic in r²SCAN, unlike the real metal; the moments lower that metal by about 40 meV per Sc atom), ferromagnetic fcc Co (lower in r²SCAN than its usual form) and fcc Rh.", "Our list of phases has no other structure of this formula, so none was compared.", "r²SCAN puts the magnetic metals Cr, Fe and Co too low in energy beside many of their compounds, so one that has been made can seem unstable, most of all where that element is among its competing phases. In our tests, the formation energies of CoSb, Co₂P, Zr₂Co, HfCo₂, FeGe, FeSi and Cr₃Si lay about 0.1 to 0.2 eV per atom above measured ones, but those of Pt's alloys with Cr or Fe (CrPt₃, FePt, FePt₃ and Fe₃Pt) lay about as far below.", "r²SCAN can give a metal moments that are too large, or that the real one lacks, and can choose the wrong order."], "values": {"formation_energy_eV_per_atom": -0.434, "energy_above_hull_meV_per_atom": 61, "cohesive_energy_eV_per_atom": 5.05, "band_gap_eV": 0.0, "states_at_fermi_level_per_eV_per_atom": 0.49, "unenhanced_sommerfeld_coefficient_mJ_per_K2_per_mol_of_atoms": 1.16, "density_g_per_cm3": 7.13, "volume_Å3_per_atom": 14.36, "magnetic_order": "antiferromagnetic", "kind_of_order_is_decided_in_this_method": true, "net_moment_μB_per_formula_unit": 0.0, "dimensions_of_bonding": 3, "is_polar": false, "nearest_neighbours_Å": {"Co–Co": 2.35, "Co–Rh": 2.58, "Sc–Rh": 2.85}, "neighbours": {"Sc": "3 Rh at 2.85 Å, 9 Co (6 at 2.85 and 3 at 3.08 Å) and 4 Sc (3 at 3.04 and 1 at 3.05 Å)", "Co": "4 Co (2 at 2.35 and 2 at 2.46 Å), 2 Rh at 2.58 Å and 6 Sc (4 at 2.85 and 2 at 3.08 Å) [icosahedron]", "Rh": "6 Co at 2.58 Å and 6 Sc at 2.85 Å [icosahedron]"}, "lowest_mixture_of_other_formulas": [{"formula": "ScCo2", "space_group": "Fd-3m", "share_of_atoms": 0.5, "formation_energy_eV_per_atom": -0.275, "structure_is_from": "the Materials Project"}, {"formula": "ScRh", "space_group": "Pm-3m", "share_of_atoms": 0.333, "formation_energy_eV_per_atom": -1.075, "structure_is_from": "the Materials Project"}, {"formula": "Co", "share_of_atoms": 0.167}], "energy_above_that_mixture_meV_per_atom": 61}, "structure": {"cell": {"a": 4.81, "c": 8.597}, "sites": [["Sc", "4f", "1/3", "2/3", 0.0723], ["Co", "6h", 0.8293, 0.6586, 0.25], ["Rh", "2a", 0, 0, 0]], "relaxed_in": "r²SCAN", "before_relaxation": {"source": "a calculated one from the Alexandria database", "space_group": "P6_3/mmc", "cell": {"a": 4.849, "c": 8.474}, "sites": [["Sc", "4f", "1/3", "2/3", 0.0707], ["Co", "6h", 0.8283, 0.6566, 0.25], ["Rh", "2a", 0, 0, 0]]}}, "run_times": {"relaxation_and_ground_state": ["r²SCAN single point, 2 runs (12 atoms, spin-polarised): 23 s (75 k-points) and 87 s (256 k-points, light settings) on 4 vCPUs (Intel Xeon).", "r²SCAN relaxation, 3 runs (spin-polarised): from 12 s (12 atoms, 320 k-points, 5 steps) to 46 s (24 atoms, 108 k-points, 8 steps) on 16 vCPUs, summing to 78 s.", "r²SCAN single point, 3 runs (12 atoms, 256 k-points, light settings): from 11 s to 37 s (spin-polarised) on 4 vCPUs (Intel Xeon), summing to 75 s.", "r²SCAN single point, 13 runs (spin-polarised): from 11 s to 33 s (both of those: 24 atoms, 128 k-points, light settings) on 16 vCPUs, summing to 4.3 min.", "r²SCAN single point with band energies (12 atoms, 600 k-points, bands at 128 k-points, spin-polarised): 21 s on 16 vCPUs (AMD EPYC).", "Together these used 1.8 vCPU-hours."]}}